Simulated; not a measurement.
{"formula": "C24H32N2O4", "space_group": "P-1", "property": "effective masses", "method": {"name": "r²SCAN+rVV10 without spin–orbit coupling or phonons, as the bare bands' conductivity masses, averaged over each edge's carriers at 300 K", "program": "The DFT code and BoltzTraP2 26.3.1"}, "notes": ["A carrier's mass is the harmonic mean over directions.", "The distance to the next band is the least at one k-point, among the states within 0.1 eV of the edge.", "A density-of-states mass gives the effective density of states at 300 K, and can lie under the conductivity mass where a band isn't parabolic.", "Coordinates of k are in the reciprocal axes of the conventional cell.", "The remaining notes are on the crystal's structure and ground state.", "In a crystal of molecules, the gap in r²SCAN+rVV10 was typically 35 to 45% narrower than by G₀W₀ in our tests."], "structure": {"cell": {"a": 6.834, "b": 6.809, "c": 11.544, "alpha": 90.24, "beta": 99.54, "gamma": 103.19}, "sites": [["C", "2i", 0.032, 0.2842, 0.4298], ["C", "2i", 0.0943, 0.7884, 0.9289], ["C", "2i", 0.1052, 0.9813, 0.9987], ["C", "2i", 0.1964, 0.0135, 0.6628], ["C", "2i", 0.218, 0.1958, 0.7274], ["C", "2i", 0.2584, 0.3737, 0.4482], ["C", "2i", 0.3027, 0.7502, 0.9224], ["C", "2i", 0.3689, 0.9551, 0.6405], ["C", "2i", 0.4147, 0.3162, 0.7688], ["C", "2i", 0.4367, 0.5042, 0.8339], ["C", "2i", 0.4133, 0.7476, 0.2542], ["C", "2i", 0.4355, 0.9256, 0.3177], ["H", "2i", 0.0059, 0.6597, 0.9693], ["H", "2i", 0.0121, 0.7942, 0.8393], ["H", "2i", 0.0254, 0.7331, 0.4867], ["H", "2i", 0.0524, 0.6224, 0.6265], ["H", "2i", 0.1036, 0.3837, 0.7962], ["H", "2i", 0.1832, 0.9734, 0.089], ["H", "2i", 0.197, 0.1101, 0.9601], ["H", "2i", 0.2929, 0.5261, 0.4877], ["H", "2i", 0.2626, 0.6547, 0.2214], ["H", "2i", 0.3131, 0.3839, 0.3643], ["H", "2i", 0.3413, 0.2824, 0.5058], ["H", "2i", 0.3019, 0.9728, 0.3354], ["H", "2i", 0.3532, 0.8168, 0.5896], ["H", "2i", 0.3871, 0.7445, 1.0114], ["H", "2i", 0.3933, 0.8745, 0.8799], ["H", "2i", 0.4078, 0.4034, 0.1379], ["O", "2i", 0.001, 0.9102, 0.6275], ["O", "2i", 0.0503, 0.2501, 0.747], ["N", "2i", 0.28, 0.5604, 0.8575]], "relaxed_in": "r²SCAN+rVV10", "starting_structure": "a measured one from the Crystallography Open Database"}, "values": {"electron_mass_mₑ": 22, "electron_masses_by_direction_mₑ": {"at 8° from [111]": 15, "at 22° from a": 19, "at 24° from [01−1]": 47}, "electron_density_of_states_mass_mₑ": 11, "effective_density_of_conduction_states_at_300_K_per_cm3": 9.1e+20, "conduction_bottom_at": "zone-boundary point k = (0.5, 0, −0.5)", "distance_to_the_next_conduction_band_eV": 0.03, "hole_mass_mₑ": 7.1, "hole_masses_by_direction_mₑ": {"at 6° from a": 3.1, "at 6° from the normal to the ac plane": 13, "at 3° from the normal to the ab plane": 40}, "hole_density_of_states_mass_mₑ": 7.8, "effective_density_of_valence_states_at_300_K_per_cm3": 5.5e+20, "valence_top_at": "zone-boundary point k = (0.5, −0.5, 0)", "distance_to_the_next_valence_band_eV": 0.0}, "ground_state": {"method": "r²SCAN+rVV10", "program": "dft", "energy_above_hull_meV_per_atom": 160, "magnetic_order": "none"}, "notes_on_the_results": {"notes": ["The remaining notes are on the crystal's structure and ground state.", "Its volume ends 6% smaller than in the measured structure from which it began. The calculation leaves out thermal and zero-point expansion."], "on_the_method": {"known_error": "We have no test on crystals of molecules or on bands as narrow as its electrons' and holes', whose masses depend strongly on the functional, and whose real carriers often hop as small polarons."}}, "run_times": {"this_property": ["r²SCAN+rVV10 single point with band energies, 6 runs (62 atoms, 24 k-points): from 8 s (bands at 55 k-points) to 66 s (bands at 320 k-points) on 16 vCPUs, summing to 3.9 min.", "BoltzTraP2, band interpolation and Boltzmann transport (62 atoms, 4 bands, 411 irreducible k-points): 4 s on 4 vCPUs (AMD EPYC).", "Together these used 63 vCPU-minutes."]}}